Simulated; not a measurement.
{"formula": "AuInZrTe3", "space_group": "P2_1/m", "property": "band gap", "method": {"name": "HSE06, without phonons or spin–orbit coupling, but for the values that name the coupling", "program": "dft", "known_error": "In our tests on 27 semiconductors to which it gave under 1 eV, HSE06 missed the measured gap by 0.2 eV on average."}, "notes": ["HSE06's band edges were sought on its k-mesh, at points where the ground state's bands lie at or near their edges, and where its own levels pointed to a narrower gap. So a place that symmetry doesn't fix is usually taken from those bands, and is only rough.", "The change that spin–orbit coupling makes to the gap is from HSE06 made self-consistent with it.", "Coordinates of k are in the reciprocal axes of the conventional cell."], "structure": {"cell": {"a": 8.551, "b": 4.111, "c": 10.381, "beta": 109.75}, "sites": [["Au", "2e", 0.083, 0.25, 0.1055], ["In", "2e", 0.266, 0.25, 0.7799], ["Zr", "2e", 0.7085, 0.25, 0.6785], ["Te", "2e", 0.0705, 0.25, 0.3634], ["Te", "2e", 0.5556, 0.25, 0.3722], ["Te", "2e", 0.7249, 0.25, 0.957]], "relaxed_in": "r²SCAN+rVV10", "starting_structure": "a calculated one from the Alexandria database"}, "values": {"band_gap_eV": 0.25, "gap_type": "indirect", "valence_top_at": "near k = (0.33, 0, −0.39)", "conduction_bottom_at": "near k = (0.19, 0, 0.1)", "least_direct_gap_eV": 0.4, "least_direct_gap_at": "near k = (0.32, 0, −0.4)", "band_gap_with_spin_orbit_eV": 0.21, "least_direct_gap_with_spin_orbit_eV": 0.36}, "ground_state": {"method": "r²SCAN+rVV10", "program": "dft", "energy_above_hull_meV_per_atom": 87, "band_gap_eV": 0.08, "band_gap_with_spin_orbit_eV": 0.06, "magnetic_order": "none"}, "notes_on_the_results": {"notes": ["At their nearest, the two edges' k-points lie 0.30 Å⁻¹ apart.", "The coupling changes the ground state's gap by at most a third, and on average narrows its direct gaps by under a third of the least one, so the bands are taken not to be inverted by it."]}, "run_times": {"this_property": ["HSE06 single point with band energies, 11 runs (12 atoms): from 22 s (12 k-points, bands at 11 k-points) to 45 s (48 k-points, bands at 10 k-points) on 16 vCPUs (AMD EPYC), summing to 5.9 min.", "HSE06+SOC single point with band energies, 3 runs (12 atoms, 30 k-points): from 4.5 min (bands at 4 k-points) to 5.4 min (bands at 13 k-points) on 16 vCPUs (AMD EPYC), summing to 15 min.", "Together these used 5.6 vCPU-hours."]}}